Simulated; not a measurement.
{"formula": "Zr6MoRu5", "space_group": "Cmmm", "property": "plasma frequency and Fermi velocity", "method": {"name": "r²SCAN", "program": "The DFT code and BoltzTraP2 26.3.1", "known_error": "In our tests on 28 metals, its plasma frequencies missed the measured ones by 13% in the median and were mostly too high, most of all in the magnets Fe and FeSn, at 1.7 and 2.6 times the measured."}, "notes": ["BoltzTraP2 interpolated the bands from 1134 irreducible k-points. The sums over the Fermi surface are at 300 K, without spin–orbit coupling. The plasma frequency is Drude's, unscreened. All electrons are taken to have one mean free path λ, which isn't calculated. Correlations that make electrons heavier are left out."], "structure": {"cell": {"a": 4.622, "b": 13.869, "c": 6.54}, "sites": [["Zr", "4k", 0, 0, 0.2497], ["Zr", "8n", 0, 0.3335, 0.2492], ["Mo", "2b", 0.5, 0, 0], ["Ru", "2c", 0.5, 0, 0.5], ["Ru", "4i", 0, 0.1679, 0], ["Ru", "4j", 0, 0.1674, 0.5]], "relaxed_in": "r²SCAN", "starting_structure": "a calculated one from the Alexandria database"}, "values": {"plasma_frequency_eV": 4.96, "rms_fermi_velocity_1e5_m_per_s": 6.53, "resistivity_times_mean_free_path_1e-16_ohm_m2": 14.0, "lowest_plasma_frequency_eV": 4.67, "highest_plasma_frequency_eV": 5.22, "resistivity_times_mean_free_path_along_best_axis_1e-16_ohm_m2": 13.0, "resistivity_times_mean_free_path_along_worst_axis_1e-16_ohm_m2": 15.3}, "ground_state": {"method": "r²SCAN", "program": "dft", "energy_above_hull_meV_per_atom": 16, "magnetic_order": "none"}, "notes_on_the_results": {"notes": ["The plasma frequency is 5.22 eV along c, 4.97 along a and 4.67 along b, with a root mean square of 4.96. On their own k-mesh, these sums have 0.39 states per eV and atom at the Fermi level.", "The resistivity times λ is 13.0 × 10⁻¹⁶ Ω m² along c, 14.1 along a and 15.3 along b, with a harmonic mean of 14.0."]}, "run_times": {"this_property": ["r²SCAN single point with band energies, 8 runs (12 atoms, 192 k-points): from 6 s (bands at 72 k-points) to 15 s (bands at 320 k-points) on 16 vCPUs (AMD EPYC), summing to 96 s.", "BoltzTraP2, band interpolation and Boltzmann transport, 4 runs (12 atoms, 7 bands): from 6 s (72 irreducible k-points) to 12 s (1,134 irreducible k-points) on 4 vCPUs (AMD EPYC), summing to 32 s.", "Together these used 28 vCPU-minutes."]}}